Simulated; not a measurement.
{"formula": "LaFeIrO6", "space_group": "P312", "property": "phonon spectrum", "method": {"name": "harmonic phonons by finite displacements in r²SCAN+U", "program": "Our DFT code for the forces and phonopy 4.13 for the interpolation, with our own scripts for the force constants and sums", "known_error": "In our tests of r²SCAN, 11 of 136 crystals with a measured structure had an imaginary mode, and in 7 crystals whose lowest mode was at 20i to 73i cm⁻¹, VASP's lay within 9 cm⁻¹ of it."}, "notes": ["The force constants are from frozen waves at 4 distinct wavevectors, on a superlattice that is at least 10 Å across.", "The zone's boundary is listed only where a wave doubles the cell.", "The dispersion's lines are in the reciprocal axes of the conventional cell, and run from Γ up to the wave that doubles the primitive cell. A point with * is interpolated, which is least sure for the lowest branches, and can make a real mode imaginary. Without the LO–TO splitting, its longitudinal modes may be too low at ζ = 0, and any interpolated point is less sure.", "A negative frequency is an imaginary one.", "The values leave out spin–orbit coupling.", "The remaining notes are on the crystal's structure and ground state.", "The magnetic orders were compared without spin–orbit coupling, which is strong on Ir, and can change which is lowest.", "r²SCAN+U can choose the wrong magnetic order, or give one to a crystal that really has none."], "caution": "Some of these results are doubtful; see the notes after them.", "structure": {"cell": {"a": 5.201, "c": 5.139}, "sites": [["La", "1a", 0, 0, 0], ["Fe", "1d", "1/3", "2/3", 0.5], ["Ir", "1f", "2/3", "1/3", 0.5], ["O", "6l", -0.0116, 0.3651, 0.7093]], "relaxed_in": "r²SCAN+U (U = 2.5 eV on Fe)", "starting_structure": "a guess, made by putting other elements into another crystal's structure, and relaxing or resizing it with learned potentials"}, "values": {"has_imaginary_modes": true, "most_imaginary_frequency_cm-1": -17, "most_imaginary_at": "L", "highest_frequency_cm-1": 728, "optical_frequencies_at_gamma_cm-1": [99, 111, 111, 139, 212, 212, 240, 255, 255, 286, 286, 320, 385, 385, 419, 439, 439, 519, 519, 554, 564, 590, 590, 723], "frequencies_at_zone_boundary_cm-1": {"L": [-17, 70, 94, 103, 107, 143, 160, 199, 207, 248, 252, 257, 262, 293, 341, 390, 415, 422, 450, 482, 532, 541, 561, 579, 612, 656, 699], "M": [47, 65, 89, 94, 107, 139, 161, 203, 223, 232, 256, 256, 281, 287, 335, 402, 415, 417, 443, 497, 535, 545, 557, 583, 588, 677, 705], "A": [74, 74, 89, 89, 98, 152, 169, 186, 186, 261, 261, 273, 290, 290, 290, 389, 389, 447, 447, 451, 538, 538, 550, 566, 566, 697, 700]}, "dispersion_cm-1": {"(ζ, 0, 0)": {"ζ = 0": [0, 0, 0, 99, 111, 111, 139, 212, 212, 240, 255, 255, 286, 286, 320, 385, 385, 419, 439, 439, 519, 519, 554, 564, 590, 590, 724], "ζ = 1/4*": [42, 62, 83, 96, 98, 118, 145, 201, 213, 238, 261, 272, 284, 286, 319, 393, 403, 417, 442, 476, 524, 528, 560, 582, 588, 611, 725], "ζ = 1/2": [47, 65, 89, 94, 107, 139, 161, 203, 223, 232, 256, 256, 281, 287, 335, 402, 415, 417, 443, 497, 535, 545, 557, 583, 588, 677, 705]}, "(ζ, ζ, 0)": {"ζ = 0": [0, 0, 0, 99, 111, 111, 139, 212, 212, 240, 255, 255, 286, 286, 320, 385, 385, 419, 439, 439, 519, 519, 554, 564, 590, 590, 724], "ζ = 1/3*": [62, 75, 96, 110, 113, 123, 176, 190, 221, 236, 255, 270, 278, 280, 339, 405, 415, 416, 455, 494, 536, 545, 551, 553, 644, 668, 704], "ζ = 1/2": [47, 65, 89, 94, 107, 139, 161, 203, 223, 232, 256, 256, 281, 287, 335, 402, 415, 417, 443, 497, 535, 545, 557, 583, 588, 677, 705]}, "(0, 0, ζ)": {"ζ = 0": [0, 0, 0, 99, 111, 111, 139, 212, 212, 240, 255, 255, 286, 286, 320, 385, 385, 419, 439, 439, 519, 519, 554, 564, 590, 590, 724], "ζ = 1/4*": [44, 45, 79, 102, 107, 130, 150, 194, 203, 254, 255, 263, 285, 291, 310, 385, 388, 439, 442, 445, 524, 527, 547, 581, 581, 616, 728], "ζ = 1/2": [74, 74, 89, 89, 98, 152, 169, 186, 186, 261, 261, 273, 290, 290, 290, 389, 389, 447, 447, 451, 538, 538, 550, 566, 566, 697, 700]}}, "density_of_states": {"bin_width_cm-1": 40, "percent_of_modes": [1, 7, 11, 6, 4, 6, 12, 6, 3, 4, 8, 5, 2, 11, 6, 3, 2, 3, 1], "percent_imaginary": "<0.1"}, "mean_frequency_cm-1": null, "zero_point_energy_meV_per_atom": null, "vibrational_entropy_J_per_K_mol_atoms": null, "isochoric_heat_capacity_J_per_K_mol_atoms": null}, "ground_state": {"method": "r²SCAN+U", "program": "our DFT code", "energy_above_hull_meV_per_atom": 10, "magnetic_order": "antiferromagnetic"}, "notes_on_the_results": {"notes": ["No Born charges could be had, so the LO–TO splitting is left out near Γ, and the top of each band of modes may be too low. So may the highest frequency, and any gap between the bands may be too wide or not be real.", "There are imaginary modes at 1 of the 4 wavevectors that were calculated. The lowest calculated mode is 17i cm⁻¹ at L. It has 53% of its kinetic energy on La, 21% on Ir and 18% on O, and moves the atoms mostly perpendicular to c. So the crystal would probably distort at 0 K, unless zero-point motion prevents it. Heat can make such a structure stable, which harmonic phonons can't show.", "The sums over the modes don't count as values, since they need every mode to be real. With every imaginary mode taken as a real one of the same size, the sums over the zone give a mean frequency of 336 cm⁻¹, a zero-point energy of 62.5 meV per atom, and at 298 K an entropy of 21.5 and a heat capacity of 19.5 J/(K·mol of atoms). The lowest gap in the spectrum runs from 352 to 384 cm⁻¹.", "The forces are those of its calculated antiferromagnetic order at 0 K.", "The remaining notes are on the crystal's structure and ground state.", "The crystal has moments on Ir, which has no U, and in our tests on such compounds the gap in r²SCAN+U was typically a third of HSE06's."]}, "run_times": {"this_property": ["Our DFT code, r²SCAN+U single point, 47 runs (spin-polarised): from 16 s to 80 s (both of those: 18 atoms, 256 k-points) on 16 vCPUs, summing to 43 min.", "Our DFT code, PBEsol+U single point, 14 runs (18 atoms, spin-polarised): from 7 s (32 k-points, light settings) to 28 s (256 k-points) on 4 vCPUs (AMD EPYC), summing to 3.7 min.", "Our DFT code, PBEsol+U search for the lowest filling of the orbitals, 2 runs (18 atoms, 12 k-points, spin-polarised, light settings): 7 to 10 s each on 4 vCPUs (AMD EPYC).", "Our DFT code, PBEsol+U relaxation (18 atoms, 108 k-points, spin-polarised, 6 steps): 13 s on 16 vCPUs (AMD EPYC).", "Our DFT code, PBEsol+U single point with band energies (18 atoms, 196 k-points, bands at 73 k-points, spin-polarised): 18 s on 16 vCPUs (AMD EPYC).", "Our DFT code, PBEsol+U single point with band energies (18 atoms, 196 k-points, bands at 7 k-points, spin-polarised): 18 s on 4 vCPUs (AMD EPYC).", "phonopy, phonon spectrum and thermal properties from given force constants (9 atoms): 2 s on 4 vCPUs (AMD EPYC).", "phonopy, phonon density of states from given force constants (9 atoms): 2 s on 4 vCPUs (AMD EPYC).", "phonopy, phonon dispersion from given force constants (9 atoms): 1 s on 4 vCPUs (AMD EPYC).", "Together these used 12 vCPU-hours."]}}